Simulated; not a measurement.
{"title": "F* + H* → HF(g), at two top atoms that face each other across a trough (Ge–F and Ge–H) on otherwise H-covered Ge(110)", "sort": "recombinative desorption", "process": "epitaxy on Ge from the vapour, or its doping, pretreatment or contamination", "equation": "F* + H* → HF(g)", "surface": "H-covered Ge(110): unreconstructed. Each dangling bond bears H, except at the reacting site. The site is two top atoms that face each other across a trough (Ge and Ge), of which the first bears F and the second H. In the equation, * marks a group on the surface.", "series": [{"series": "recombinative desorption, as the reaction changes (crystal: Ge; face: (110); cover of the other sites: H; site: two top atoms that face each other across a trough)", "what_changes": "the reaction", "here": "F* + H* → HF(g), at two top atoms that face each other across a trough (Ge–F and Ge–H)"}, {"series": "recombinative desorption, as the crystal changes (reaction: F* + H* → HF(g); face: (110); cover of the other sites: H; site: two top atoms that face each other across a trough)", "what_changes": "the crystal", "here": "Ge, at two top atoms that face each other across a trough (Ge–F and Ge–H)"}, {"series": "recombinative desorption, as the site changes (reaction: F* + H* → HF(g); crystal: Ge; face: (110); cover of the other sites: H)", "what_changes": "the site", "here": "at two top atoms that face each other across a trough (Ge–F and Ge–H)"}, {"series": "recombinative desorption, as the site's atoms change (reaction: F* + H* → HF(g); crystal: Ge; face: (110); cover of the other sites: H; site: two top atoms that face each other across a trough)", "what_changes": "the site's atoms", "here": "at two top atoms that face each other across a trough (Ge–F and Ge–H)"}], "method": {"slab": "The slab has 5 atomic layers, and was built at the bulk's r²SCAN+rVV10 lattice constants. Its lowest layer is held, as is the underside's ending of H. The top's reconstruction and cover were chosen, and weren't tested against others. For this record DFT relaxed all but the 24 held atoms of the slab's 84 (Ge₆₀H₂₃F), in a periodic cell of 12.00 by 11.31 Å at 90° (1.36 nm²) that is 25 Å high.", "dft": "Plane-wave PAW DFT in our DFT code, with a cutoff of 570 eV (around which the plane waves fade out), a 2×2 mesh of k-points shifted from Γ by 0.5 and 0.5 of a step, Gaussian smearing of 0.02 eV and a dipole correction. Each gas is one molecule in a box, at the same cutoff. Structures were converged on r²SCAN+rVV10's own forces, to 0.03 eV/Å unless a doubt says otherwise, by our optimiser, in which a learned potential only chooses the next point. Each energy is then a single point with a search for lower electronic states, magnetic ones included. The values in HSE06-D3(BJ), rev-vdW-DF2 and RPBE are such single points on r²SCAN+rVV10's structures, and not those methods' own minima or saddles. RPBE has no dispersion term, so can put a state that dispersion binds, as it does a large adsorbed molecule, far too high.", "search": "Paths were searched with the potential PET-MAD (PET-MAD-S 1.6, learned from r²SCAN without spin), with D3(BJ) added. From 1 choice of reacting atoms it relaxed 95 poses with the bonds half made, tried to climb from 1 of them to saddles, and drove the bonds from 10 other starts, and found 11 paths, repeats included. One of the lowest paths was then tried in DFT. A lower path, or another reaction altogether, may exist.", "zero_point_terms": "They are harmonic, from the vibrations of 14 atoms at and around the reacting bonds, with all the others held. Each is for r²SCAN+rVV10's own states, and needn't suit a method whose value is between others."}, "known_errors": ["This sort of step missed our check against measurements. Against 6 measured barriers to the desorption of H₂ from Si, Ge and diamond, and of HCl and HBr from Ge, with zero-point terms added and the lowest of our mechanisms for each, r²SCAN+rVV10 was off by 0.33 eV on average (15% of their mean size), and too high in 4. On the same structures the error was 0.34 eV (15%) in HSE06-D3(BJ), 0.43 eV (19%) in rev-vdW-DF2, 0.49 eV (21%) in RPBE. Of 8 differences over 0.3 eV between those cases, r²SCAN+rVV10 had the right sign in 8, and was off by 0.63 eV (39%) on average. Most of the references rest on desorption peaks with an assumed prefactor, and are uncertain by about 15%. The largest misses, on diamond, are each for one mechanism. ", "In 94 random steps of this kind, a second search with two to four times the tries found a path more than 0.1 eV lower, or one with no barrier, in 6, where barriers averaged 1.0 eV. Six slower ones hadn't ended, and neither search can find a mechanism that wasn't among its routes.", "On our structures, mostly of non-metals, VASP's single points repeated 133 of r²SCAN+rVV10's barriers to 0.008 eV on average (1% of their mean size), and 159 reaction energies to 0.012 eV (1%). A finer k-mesh moved such values by under 0.01 eV on average (under 1%), and by 0.17 eV at most.", "Energies are electronic ones, extrapolated to no smearing, with no zero-point, thermal or entropy terms and no spin–orbit coupling. They hold for this slab and coverage, and the slab's size wasn't varied for this case."], "reacting_bonds": {"site_and_mechanism": "the two groups join and leave", "bonds_to_form": ["F83–H84"], "bonds_to_break": ["Ge10–H84"], "bonds_free_to_break_or_stay": ["Ge8–F83"]}, "outcome": "No saddle was found. The path rose to a shallow minimum 1.86 eV above its start. So as far as it was followed, the step needs only the rise to the products apart. The rest of the way to the gas wasn't calculated.", "values": [{"quantity": "rise with no saddle", "definition": "The energy of the products apart less that of the surface before the step. r²SCAN+rVV10 found no saddle on the way. The other methods didn't test for one.", "eV": {"r²SCAN+rVV10": 2.09, "HSE06-D3(BJ)": 1.99, "rev-vdW-DF2": 1.85, "RPBE": 1.61}, "agreement": "The slab's 3 methods with dispersion span 0.24 eV, or 11% of r²SCAN+rVV10's value.", "zero_point_term_to_add_eV": {"r²SCAN+rVV10": -0.01}}, {"quantity": "reaction energy", "definition": "The energy of the products apart less that of the surface before the step. It's negative where the step releases energy. The surface after is the lowest of 3 relaxed forms.", "eV": {"r²SCAN+rVV10": 2.09, "HSE06-D3(BJ)": 1.99, "rev-vdW-DF2": 1.85, "RPBE": 1.61}, "agreement": "The slab's 3 methods with dispersion agree on the sign, and span 0.24 eV, or 11% of r²SCAN+rVV10's value. RPBE, without dispersion, has the same sign as r²SCAN+rVV10.", "zero_point_term_to_add_eV": {"r²SCAN+rVV10": -0.01}}, {"quantity": "reaction energy before anything leaves", "definition": "The energy of the path's end less that of the surface before the step.", "eV": {"r²SCAN+rVV10": 1.86, "HSE06-D3(BJ)": 1.8, "rev-vdW-DF2": 1.64, "RPBE": 1.57}, "agreement": "The slab's 3 methods with dispersion agree on the sign, and span 0.22 eV, or 12% of r²SCAN+rVV10's value. RPBE, without dispersion, has the same sign as r²SCAN+rVV10.", "zero_point_term_to_add_eV": {"r²SCAN+rVV10": 0.02}}, {"quantity": "desorption energy of what leaves", "definition": "The energy of the products apart less that of the path's end. It includes the surface's relaxation afterwards, and no barrier to it was searched for.", "eV": {"r²SCAN+rVV10": 0.22, "HSE06-D3(BJ)": 0.19, "rev-vdW-DF2": 0.22, "RPBE": 0.04}, "agreement": "The slab's 3 methods with dispersion agree on the sign, and span 0.03 eV, or 14% of r²SCAN+rVV10's value. RPBE, without dispersion, has the same sign as r²SCAN+rVV10.", "zero_point_term_to_add_eV": {"r²SCAN+rVV10": -0.03}}], "states": {"about": "All of these are r²SCAN+rVV10's, unless a key names another method. An atom's number is its place in the cell, and a bonded neighbour is any atom within about 1.3 times the sum of the covalent radii, which at a saddle can be a mere contact. Energies count from the surface before the step, with any arriving gas far away. Stiff vibrations are the harmonic ones above 1300 cm⁻¹, of the atoms around the reacting bonds alone. Bader's charges are left out where their basins were doubtful, and on a slab with covalent bonds between like atoms, where their signs can mislead. Löwdin's are on another scale, and are too positive by the electrons that their orbitals miss, as their mean shows. Atoms' moments are Hirshfeld's. A slab's gap and edges are those of the whole thin slab at its k-points, surface states and underside included, so they aren't the material's own. Those points omit Γ, so they can overstate even the slab's gap, and serve only to compare states. Where a molecule has no bound empty level, its LUMO is a state of its box. The dipole is the whole cell's, and is positive where its positive end is on top.", "in_order": [{"state": "the surface before the step", "is": "a minimum", "energy_eV": 0.0, "lengths_Å": {"F83–H84": 3.07, "Ge10–H84": 1.54, "Ge8–F83": 1.77}, "stiff_vibrations_per_cm": [2041, 2041, 2048, 2053, 2062], "bonded_neighbours_Å": {"Ge8": "F83 1.77, Ge20 2.44, Ge5 2.44, Ge4 2.44", "Ge10": "H84 1.54, Ge2 2.43, Ge1 2.43, Ge22 2.44", "F83": "Ge8 1.77", "H84": "Ge10 1.54"}, "loewdin_charges_e": {"Ge8": 0.58, "Ge10": 0.1, "F83": -0.49, "H84": -0.01, "mean of all atoms": 0.03}, "gap_eV": {"r²SCAN+rVV10": 2.13, "HSE06-D3(BJ)": 2.49}, "band_edges_from_the_vacuum_eV": {"r²SCAN+rVV10": {"highest_filled": -5.18, "lowest_empty": -3.05}, "HSE06-D3(BJ)": {"highest_filled": -5.35, "lowest_empty": -2.86}}, "dipole_e_Å": -0.15}, {"state": "the path's start", "is": "a minimum", "energy_eV": 0.0, "lengths_Å": {"F83–H84": 3.08, "Ge10–H84": 1.54, "Ge8–F83": 1.77}}, {"state": "the path's end", "is": "a minimum", "energy_eV": 1.86, "lengths_Å": {"F83–H84": 0.94, "Ge10–H84": 2.42, "Ge8–F83": 3.3}, "stiff_vibrations_per_cm": [2041, 2043, 2046, 2053, 3590], "bonded_neighbours_Å": {"Ge8": "Ge4 2.43, Ge5 2.44, Ge20 2.44", "Ge10": "Ge1 2.43, Ge2 2.43, Ge22 2.44", "F83": "H84 0.94", "H84": "F83 0.94"}, "loewdin_charges_e": {"Ge8": 0.06, "Ge10": -0.04, "F83": -0.46, "H84": 0.45, "mean of all atoms": 0.03}, "moments_muB": {"cell": 0.0, "Ge8": 0.49, "Ge10": -0.41}, "gap_eV": {"r²SCAN+rVV10": 0.51, "HSE06-D3(BJ)": 0.79}, "dipole_e_Å": -0.26}, {"state": "the surface after the step", "is": "a minimum", "stiff_vibrations_per_cm": [2036, 2037, 2041, 2048], "bonded_neighbours_Å": {"Ge8": "Ge4 2.43, Ge20 2.43, Ge5 2.44", "Ge10": "Ge2 2.43, Ge22 2.44, Ge1 2.44"}, "loewdin_charges_e": {"Ge8": 0.01, "Ge10": 0.01, "mean of all atoms": 0.03}, "moments_muB": {"cell": 0.0, "Ge8": 0.51, "Ge10": -0.51}, "gap_eV": {"r²SCAN+rVV10": 0.8, "HSE06-D3(BJ)": 1.13}, "band_edges_from_the_vacuum_eV": {"r²SCAN+rVV10": {"highest_filled": -4.9, "lowest_empty": -4.1}, "HSE06-D3(BJ)": {"highest_filled": -5.04, "lowest_empty": -3.91}}, "dipole_e_Å": -0.05}, {"state": "the leaving gas", "is": "a molecule of HF", "lengths_Å": {"F83–H84": 0.92}, "stiff_vibrations_per_cm": [4093], "bonded_neighbours_Å": {"F83": "H84 0.92", "H84": "F83 0.92"}, "loewdin_charges_e": {"F83": -0.46, "H84": 0.53, "mean of all atoms": 0.04}, "homo_lumo_gap_eV": {"r²SCAN+rVV10": 9.74, "HSE06-D3(BJ)": 10.74}}]}, "structures": {"about": "Positions in Å of the reacting groups and the atoms that hold them, with the vacuum along +z. The slab is periodic in its plane, so two bonded atoms may be printed a cell apart. The minima and saddles are r²SCAN+rVV10's.", "the path's start": "Ge1 0.00 11.30 15.20; Ge2 4.00 11.29 15.20; Ge4 1.98 4.25 15.21; Ge5 6.03 4.25 15.20; Ge8 4.00 5.60 15.12; Ge10 2.00 9.91 15.21; Ge20 4.00 7.09 13.19; Ge22 1.99 8.49 13.23; F83 4.00 6.67 16.53; H84 1.99 9.00 16.45", "the path's end": "Ge1 0.01 11.29 15.21; Ge2 4.00 11.29 15.20; Ge4 2.01 4.29 15.22; Ge5 6.00 4.27 15.21; Ge8 4.01 5.68 15.24; Ge10 2.01 9.91 15.20; Ge20 4.00 7.07 13.24; Ge22 2.00 8.48 13.23; F83 2.39 7.48 17.49; H84 2.24 8.21 16.92"}, "run_times": ["relaxations with the learned potential PET-MAD and D3(BJ) (84 atoms): 46 s on 8 vCPUs (Intel Xeon).", "search for the step's paths with the learned potential PET-MAD and D3(BJ) (84 atoms): 567 s on 16 vCPUs (AMD EPYC).", "r²SCAN+rVV10 relaxation in our DFT code, with the learned potential PET-MAD choosing the steps, 4 runs (82 to 84 atoms): 135 to 506 s each on 16 vCPUs (AMD EPYC, Intel Xeon).", "r²SCAN+rVV10 single point in our DFT code, with a search for lower electronic states, 7 runs (82 to 84 atoms): 184 to 1,160 s each on 16 vCPUs (AMD EPYC, Intel Xeon, Intel Xeon 6975P-C).", "r²SCAN+rVV10 search for saddles and their ends in our DFT code, with the learned potential PET-MAD choosing the steps (84 atoms): 3,332 s on 16 vCPUs (AMD EPYC).", "r²SCAN+rVV10 relaxation of a molecule in our DFT code, with the learned potential PET-MAD choosing the steps (2 atoms): 14 s on 8 vCPUs (AMD EPYC).", "r²SCAN+rVV10 single point of a molecule in our DFT code, with a search for lower electronic states (2 atoms): 20 s on 8 vCPUs (AMD EPYC 9755).", "rev-vdW-DF2 single point of a molecule in our DFT code, with a search for lower electronic states (2 atoms): 11 s on 8 vCPUs (AMD EPYC 9755).", "RPBE single point of a molecule in our DFT code, with a search for lower electronic states (2 atoms): 6 s on 8 vCPUs (AMD EPYC 9755).", "HSE06-D3(BJ) single point of a molecule in our DFT code, with a search for lower electronic states (2 atoms): 11 s on 8 vCPUs (AMD EPYC).", "rev-vdW-DF2 single point in our DFT code, with a search for lower electronic states (84 atoms): 144 s on 16 vCPUs (AMD EPYC 9755).", "RPBE single point in our DFT code, with a search for lower electronic states (84 atoms): 210 s on 16 vCPUs (Intel Xeon Platinum 8488C).", "HSE06-D3(BJ) single point in our DFT code, with a search for lower electronic states (84 atoms): 28 s on one H100.", "rev-vdW-DF2 single points on 2 structures in our DFT code, with a search for lower electronic states (84 atoms): 677 s on 16 vCPUs (AMD EPYC 9755).", "RPBE single points on 2 structures in our DFT code, with a search for lower electronic states (84 atoms): 608 s on 16 vCPUs (AMD EPYC 9755).", "HSE06-D3(BJ) single points on 2 structures in our DFT code, with a search for lower electronic states (84 atoms): 73 s on one H100.", "r²SCAN+rVV10 force constants by finite differences in our DFT code, 3 runs (82 to 84 atoms): 2,346 to 5,449 s each on 16 vCPUs (AMD EPYC, AMD EPYC 9755, Intel Xeon 6975P-C).", "r²SCAN+rVV10 force constants by finite differences in our DFT code (2 atoms): 38 s on 8 vCPUs (AMD EPYC 9755)."]}